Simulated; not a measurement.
{"subject": "Diffusion of one Ru adatom on Pt(111) under 3% of biaxial tension", "series": ["Adatoms on Pt(111) under 3% of biaxial tension, in which the adatom changes", "Ru adatoms on Pt(111), under strain, in which the biaxial strain changes"], "substrate": "The cell has Pt₆₄ and one adatom, in 11.42 × 11.42 Å at 60°, and is 22.3 Å high. It was cut from the fcc crystal (a = 3.918 Å in PBEsol), with close-packed rows along x, and its lowest 32 atoms are held. The clean slab was relaxed in each semilocal method, also from one random shake, which found nothing lower by over 0.02 eV. No other reconstruction was tried, whatever the real face does.", "method": {"PBEsol": "Plane-wave PAW in the DFT code, with a cutoff of 420 eV (the middle of a smooth one), 3 × 3 k-points centred on Γ, Gaussian smearing of 0.15 eV extrapolated to zero, and a dipole correction. Spin is collinear, with a free moment. Each site and saddle is converged to 0.03 eV/Å on DFT's own forces, and each saddle's DFT curvature along its path is negative or nearly zero, unless a doubt says otherwise. Forces had an SCF tolerance of 1e-6 eV an atom, which is looser than the default. Each energy had the default, and the program's search for lower electronic states. In a magnetic slab that search keeps the order of the slab's moments.", "r²SCAN+rVV10": "Converged in the same way at its own lattice constant (+0.2%), with a cutoff of 570 eV. Its points began at PBEsol's, and it had no search of its own for other sites or paths.", "RPBE": "Converged in the same way at its own lattice constant (+1.9%), with a cutoff of 420 eV. Its points began at PBEsol's, and it had no search of its own for other sites or paths.", "search": "The learned potential PET-MAD-S v1.6.0 and then PET-OMAD-S v1.0.0, corrected to this case's 23 PBEsol points, proposed the structures. From 6 unlike places it found 2 sites and traced 2 paths between sites, and 4 exchanges with one surface atom, of which DFT followed the lowest if it came within about 0.6 eV of the hops. Every energy here is DFT's, but which sites a saddle joins, and the stability of each point in other directions, rest on that corrected potential.", "left_out": "The energies have no zero-point or thermal part, and no spin–orbit coupling. The cell is neutral, and the surface has no defects but those named."}, "known_errors": ["No measurement on a strained, capped, alloyed or partly covered metal was compared. Against 87 measured barriers on flat faces, mostly of metals, r²SCAN+rVV10's median error is 26% (0.08 eV), more often too high than too low, which misses our mark of 20%. Between cases that share an adatom or a substrate and differ by over 0.1 eV, it has the right order in 169 of 186 pairs, with a mean error of 47% of the mean difference. The measurements have errors too, and those of different laboratories sometimes differ severalfold. On the 67 that all three have, the median errors are 25% in r²SCAN+rVV10, 26% in PBEsol and 19% in RPBE.", "Against 26 measured adsorption energies of metal atoms, nearly all on metals, r²SCAN+rVV10's median error is 26% (0.53 eV; always guessing the measured median gives 15%), and it binds too strongly in 21. That misses our mark of 10%.", "A harder search from other starts, begun on another potential, was made for 24 random cases of this sort. It changed none of 31 barriers by over 0.03 eV, and 2 more had a value in only one of the searches. Rearranged structures are only met by chance, and it met one over 0.1 eV below the usual search's lowest in 1 of those cases. In one its lowest site was 1.6 eV (20%) higher.", "In 15 random cases on flat metals, two more layers with a finer k-mesh and more vacuum changed barriers by a mean of 0.01 eV (2% of their mean size) and at most 0.03 eV, and adsorption energies by a mean of 0.04 eV (1% or less of their mean size) and at most 0.14 eV. In 1 case the larger cell gave no barrier. In one more the two cells' lowest sites were unlike structures, 2.8 eV apart.", "In 11 random cases on flat metals, a wider cell changed barriers by a mean of 0.01 eV (3% of their mean size) and at most 0.07 eV, and adsorption energies by a mean of 0.04 eV (1% of their mean size) and at most 0.11 eV. In one more the two cells' lowest sites were unlike structures, 1.1 eV apart."], "meanings": "An adsorption energy is from the clean slab and the free atom, and is negative where the atom binds. A barrier for hopping is the highest saddle on the lowest route that was found from the adatom's lowest site to a copy of it, less that site's energy. A structure counts as rearranged, and not as a site, if an atom of the slab has left its place, or if the adatom lies over 2 Å below where it would touch the slab from above (by covalent radii). In an exchange the adatom takes a surface atom's place, and that atom becomes the adatom. Its barrier also counts from the lowest site.", "doubts": ["Some of these results are doubtful; see the notes after them."], "energies_eV": {"barrier for hopping, in the easiest direction": {"PBEsol": 0.515, "r²SCAN+rVV10": 0.442, "RPBE": 0.443}, "barrier for exchange with a surface atom": {"PBEsol": 0.669, "r²SCAN+rVV10": 0.856, "RPBE": 0.568}, "adsorption energy": {"PBEsol": -5.851, "r²SCAN+rVV10": -5.197, "RPBE": -4.528}}, "agreement_between_methods": ["The barrier for hopping spans 0.073 eV among these 3 methods, or 16% of their mean size.", "The adsorption energy spans 1.323 eV among these 3 methods, or 25% of their mean size.", "Of the easiest hop and exchange, the easiest hop is lower in PBEsol, r²SCAN+rVV10 and RPBE.", "They agree on the sign of each energy that more than one of them gives."], "rates_per_second": {"about": "At 25, 100, 250 and 400 °C, for crossing one copy of that saddle from the site that its barrier counts from, by transition-state theory with no tunnelling or recrossing. Every method takes PBEsol's prefactors, which treat the adatom alone, on a held slab, as a quantum harmonic oscillator. The prefactors haven't been checked against measurements, and an error of 0.1 eV in a barrier changes a rate 49-fold at 25 °C and 5.6-fold at 400 °C.", "hopping, in the easiest direction": {"prefactor": "4.6e12, 4.6e12, 4.6e12, 4.6e12 (from vibrations of 5.0, 5.2 and 5.2 THz at the site, and 5.4 and 5.5 THz across the saddle)", "PBEsol": "9.1e3, 5.1e5, 5.0e7, 6.4e8", "r²SCAN+rVV10": "1.6e5, 4.9e6, 2.5e8, 2.2e9", "RPBE": "1.5e5, 4.8e6, 2.5e8, 2.2e9", "fastest_over_slowest": "17, 9.7, 5, 3.5"}, "exchange with a surface atom": {"prefactor": "4.6e12, 4.6e12, 4.6e12, 4.6e12 (assumed to be that for hopping in the easiest direction, so these rates may be tenfold off or more)", "PBEsol": "2.3e1, 4.2e3, 1.6e6, 4.5e7", "r²SCAN+rVV10": "1.6e-2, 1.3e1, 2.6e4, 1.8e6", "RPBE": "1.2e3, 9.8e4, 1.5e7, 2.5e8", "fastest_over_slowest": "7.4e4, 7.8e3, 5.9e2, 1.4e2"}}, "routes_in_PBEsol": {"barrier for hopping, in the easiest direction": "Routes of this height span the whole plane. On the corrected potential one of them has 2 moves, of 1.7 and 1.7 Å, and advances by (-1.4, 2.5) Å.", "barrier for exchange with a surface atom": "On the corrected potential the Pt atom that is pushed out ends 3.1 Å from where the adatom was."}, "sites_and_saddles_in_PBEsol": {"lowest site": {"place": "an fcc hollow (above no atom of the second layer)", "nearest_neighbours_A": "3 Pt at 2.38", "height_over_the_clean_slab's_outermost_atom_A": 1.44, "most_displaced_atom_of_the_slab": "Pt, by 0.33 Å", "adatom's_Bader_charge_e": 0.4, "adatom's_Hirshfeld_moment_muB": 1.58, "cell's_moment_muB": 1.93, "change_in_the_work_function_eV": -0.45, "atoms_around_the_adatom_A": "Ru 0.00 0.00 0.00; Pt 1.70 -0.98 -1.34; Pt 0.00 1.96 -1.35; Pt -1.70 -0.98 -1.35; Pt 2.86 1.65 -1.42; Pt -2.86 1.65 -1.42; Pt 0.00 -3.31 -1.42; Pt 1.39 0.80 -3.53; Pt 0.00 -1.61 -3.53; Pt -1.39 0.80 -3.53"}, "saddle of the hop": {"energy_over_the_lowest_site_eV": 0.515, "place": "a bridge", "nearest_neighbours_A": "2 Pt at 2.37, 1 Pt at 2.80, 1 Pt at 2.84", "height_over_the_clean_slab's_outermost_atom_A": 1.62, "most_displaced_atom_of_the_slab": "Pt, by 0.33 Å", "adatom's_Bader_charge_e": 0.41, "adatom's_Hirshfeld_moment_muB": 2.18, "cell's_moment_muB": 2.87, "change_in_the_work_function_eV": -0.54, "adatom's_rough_share_of_the_motion_along_the_path": 0.79, "atoms_around_the_adatom_A": "Ru 0.00 0.00 0.00; Pt 0.85 -1.53 -1.60; Pt -0.90 1.50 -1.60; Pt 2.05 1.18 -1.50; Pt -2.09 -1.20 -1.51; Pt 0.66 0.38 -3.70; Pt 0.71 3.75 -1.62; Pt 3.61 -1.26 -1.62; Pt -0.75 -3.78 -1.61; Pt -3.65 1.24 -1.61"}, "saddle of the exchange": {"energy_over_the_lowest_site_eV": 0.669, "nearest_neighbours_A": "3 Pt at 2.31, 1 Pt at 2.50", "height_over_the_clean_slab's_outermost_atom_A": 0.39, "most_displaced_atom_of_the_slab": "Pt, by 0.68 Å", "adatom's_Bader_charge_e": 0.45, "adatom's_Hirshfeld_moment_muB": 0.0, "change_in_the_work_function_eV": -0.13, "adatom's_rough_share_of_the_motion_along_the_path": 0.6, "atoms_around_the_adatom_A": "Ru 0.00 0.00 0.00; Pt -1.99 1.15 -0.20; Pt 1.99 1.15 -0.20; Pt 0.00 -2.30 -0.20; Pt 0.00 0.00 -2.50; Pt 0.00 3.29 -0.35; Pt 2.85 -1.65 -0.35; Pt -2.85 -1.65 -0.35; Pt 1.42 2.44 -2.55; Pt -1.42 2.44 -2.55; Pt 2.82 0.01 -2.55; Pt -2.82 0.01 -2.55; Pt 1.40 -2.45 -2.55; Pt -1.41 -2.45 -2.55"}, "end of the exchange": {"nearest_neighbours_A": "1 Pt at 2.38, 1 Pt at 2.58, 2 Pt at 2.59, 2 Pt at 2.73, 1 Pt at 2.82, 1 Pt at 2.83", "height_over_the_clean_slab's_outermost_atom_A": -0.01, "most_displaced_atom_of_the_slab": "Pt, by 2.16 Å, with its neighbours 1 Ru at 2.38, 2 Pt at 2.51 Å", "place": "in the place of the atom that it pushed out", "adatom's_Bader_charge_e": 0.47, "adatom's_Hirshfeld_moment_muB": 0.0, "change_in_the_work_function_eV": -0.25, "atoms_around_the_adatom_A": "Ru 0.00 0.00 0.00; Pt 0.00 -1.80 1.56; Pt 0.00 1.34 -2.20; Pt 1.41 2.17 0.01; Pt -1.41 2.17 0.01; Pt 1.38 -1.13 -2.07; Pt -1.38 -1.13 -2.07; Pt 2.81 -0.29 0.04; Pt -2.81 -0.29 0.04; Pt 1.68 -2.93 0.08; Pt -1.68 -2.93 0.08; Pt 2.85 1.34 -2.17; Pt -2.85 1.34 -2.17; Pt 0.00 -3.56 -2.09"}, "other site 1": {"energy_over_the_lowest_site_eV": 0.191, "place": "an hcp hollow (above an atom of the second layer)", "nearest_neighbours_A": "3 Pt at 2.37", "height_over_the_clean_slab's_outermost_atom_A": 1.35, "most_displaced_atom_of_the_slab": "Pt, by 0.36 Å", "adatom's_Bader_charge_e": 0.41, "adatom's_Hirshfeld_moment_muB": 1.47, "cell's_moment_muB": 2.03, "change_in_the_work_function_eV": -0.41, "atoms_around_the_adatom_A": "Ru 0.00 0.00 0.00; Pt 1.73 1.00 -1.27; Pt 0.00 -2.00 -1.27; Pt -1.73 1.00 -1.27; Pt 0.00 0.00 -3.34; Pt 0.00 3.28 -1.34; Pt -2.84 -1.64 -1.34; Pt 2.84 -1.64 -1.34"}}, "clean_surface": {"work_function_eV": {"PBEsol": 5.74, "r²SCAN+rVV10": 5.69, "RPBE": 5.46}, "top_layer's_d_band_centre_from_the_Fermi_level_eV": {"PBEsol": {"Pt": -2.2}}, "largest_Hirshfeld_moment_of_an_atom_muB": {"PBEsol": 0.0, "r²SCAN+rVV10": 0.39, "RPBE": 0.0}}, "free_atom": {"moment_muB": {"PBEsol": 4.0, "r²SCAN+rVV10": 4.0, "RPBE": 4.0}}, "notes_on_the_results": {"doubts": ["For the clean slab, the program warned in RPBE that it couldn't rule out a lower magnetic state.", "The clean slab is magnetic in r²SCAN+rVV10 (up to 0.39 μB on an atom), but not in PBEsol and RPBE. That magnetism may be an error of the functional, which its values then carry."]}, "run_times": ["r²SCAN+rVV10 relaxation of a bulk metal in the DFT code (1 atoms): 10 s on 8 vCPUs (AMD EPYC).", "r²SCAN+rVV10 relaxation of a clean slab (64 atoms): 1,389 s on 16 vCPUs (AMD EPYC).", "PBEsol relaxation of a bulk metal in the DFT code (1 atoms): 7 s on 8 vCPUs (AMD EPYC).", "PBEsol relaxation of a clean slab, 2 runs (64 atoms): 61 to 450 s each on 16 vCPUs (AMD EPYC 9755).", "search for sites and paths on the learned potential PET-MAD-S v1.6.0 (65 atoms): 249 s on 8 vCPUs (AMD EPYC).", "PBEsol single points that steer the search in the DFT code, 6 runs (65 atoms): 12 to 14 s each on one H100.", "search for sites and paths on the learned potential PET-OMAD-S v1.0.0, corrected to the DFT points so far, 4 runs (65 atoms): 97 to 216 s each on 8 vCPUs (AMD EPYC, Intel Xeon).", "PBEsol points that settle a minimum, and its search for lower states, in the DFT code, 3 runs (65 atoms): 36 to 38 s each on one H100.", "PBEsol points that settle a saddle, and its search for lower states, in the DFT code, 2 runs (65 atoms): 41 to 51 s each on one H100.", "PBEsol single point of a clean slab, with the search for lower states, in the DFT code (64 atoms): 286 s on 16 vCPUs (AMD EPYC).", "PBEsol states of a free atom in the DFT code (1 atoms): 14 s on 8 vCPUs (AMD EPYC).", "PBEsol single points for the adatom's vibrations in the DFT code, 2 runs (65 atoms): 26 to 29 s each on one H100.", "r²SCAN+rVV10 single point of a clean slab, with the search for lower states, in the DFT code (64 atoms): 1,028 s on 16 vCPUs (AMD EPYC 9755).", "r²SCAN+rVV10 states of a free atom in the DFT code (1 atoms): 60 s on 8 vCPUs (AMD EPYC).", "r²SCAN+rVV10 points that settle a minimum, and its search for lower states, in the DFT code, 2 runs (65 atoms): 56 to 76 s each on one H100.", "r²SCAN+rVV10 points that settle a saddle, and its search for lower states, in the DFT code, 2 runs (65 atoms): 63 to 73 s each on one H100.", "RPBE relaxation of a bulk metal in the DFT code (1 atoms): 8 s on 8 vCPUs (AMD EPYC).", "RPBE relaxation of a clean slab, 2 runs (64 atoms): 93 to 1,305 s each on 16 vCPUs (AMD EPYC 9755, Intel Xeon).", "RPBE single point of a clean slab, with the search for lower states, in the DFT code (64 atoms): 1,497 s on 16 vCPUs (Intel Xeon 6975P-C).", "RPBE states of a free atom in the DFT code (1 atoms): 16 s on 8 vCPUs (AMD EPYC).", "RPBE points that settle a minimum, and its search for lower states, in the DFT code, 2 runs (65 atoms): 31 to 35 s each on one H100.", "RPBE points that settle a saddle, and its search for lower states, in the DFT code, 2 runs (65 atoms): 38 to 43 s each on one H100."]}